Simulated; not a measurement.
{"formula": "EuPt2", "space_group": "Fd-3m", "property": "relaxed structure and formation energy", "method": {"name": "r²SCAN", "program": "our DFT code", "known_error": "On alloys and other crystals with few anions or none in our tests, it missed measured formation enthalpies by 0.05 eV per atom and volumes by 1.5% on average. Its competing phases and elements may have used any of our builds. Put on one zero, their energies agreed within 0.13 meV per atom in nine of ten, but about one magnetic run in fifty ended in another state."}, "notes": ["A learned potential took the relaxation's first steps, and DFT finished it. No distortion of lower symmetry was looked for, except any that an order of spins or orbitals brings, so the crystal may be unstable against one.", "The values with spin–orbit coupling rest on a further run, with no atom moved and the spins started along c. All the others leave it out. In our tests on six compounds, our DFT code and VASP differed by 0.01 eV per atom on average in the coupling's effect on the formation energy.", "The hull is built from a list of measured and predicted phases of these elements, in the same method. Most of those were relaxed by a learned potential and then loosely by DFT, which in a few left the potential's cell as it was.", "In our tests the cohesive energies of 22 transition metals missed by 0.4 eV per atom on average, and a compound carries its elements' errors in proportion.", "The states at the Fermi level are averaged over about 0.1 eV.", "The formation energy is relative to distorted bcc Eu (antiferromagnetic in r²SCAN) and fcc Pt.", "r²SCAN puts Eu's filled 4f levels too high, which narrows the gap of a compound of divalent Eu or closes it, and its volume can be 5% too small.", "r²SCAN can choose the wrong magnetic order in a metal."], "caution": "Some of these results are doubtful; see the notes after them.", "values": {"formation_energy_eV_per_atom": -1.059, "energy_above_hull_meV_per_atom": 0, "cohesive_energy_eV_per_atom": 5.57, "band_gap_eV": 0.0, "states_at_fermi_level_per_eV_per_atom": 1.0, "unenhanced_sommerfeld_coefficient_mJ_per_K2_per_mol_of_atoms": 2.36, "density_g_per_cm3": 15.51, "volume_Å3_per_atom": 19.35, "magnetic_order": "ferromagnetic", "kind_of_order_is_decided_in_this_method": true, "net_moment_μB_per_formula_unit": 7.03, "formation_energy_with_spin_orbit_eV_per_atom": -1.042, "band_gap_with_spin_orbit_eV": 0.0, "states_at_fermi_level_with_spin_orbit_per_eV_per_atom": 1.24, "dimensions_of_bonding": 3, "is_polar": false, "nearest_neighbours_Å": {"Pt–Pt": 2.74, "Eu–Pt": 3.21}, "neighbours": {"Eu": "12 Pt at 3.21 Å and 4 Eu at 3.35 Å", "Pt": "6 Pt at 2.74 Å and 6 Eu at 3.21 Å [icosahedron]"}, "lowest_mixture_of_other_formulas": [{"formula": "EuPt3", "space_group": "R-3m", "share_of_atoms": 0.667, "formation_energy_eV_per_atom": -0.87, "structure_is_from": "OQMD"}, {"formula": "EuPt", "space_group": "Cmcm", "share_of_atoms": 0.333, "formation_energy_eV_per_atom": -1.044, "structure_is_by_analogy": true}], "energy_above_that_mixture_meV_per_atom": -131}, "measured": ["Measured at an unlisted temperature: a = 7.731 Å (Rare Earths in Modern Science and Technology, (Rare Earth Res. Conf.) 1964, 215, 1965; COD 1524316). The relaxed volume is 0.5% larger.", "The measured magnetic order is ferromagnetic, by magnetisation measurements, on a single crystal, at low temperature (Nakamura et al., Journal of the Physical Society of Japan, 2016).", "The measured net moment is 7 μB per formula unit, by magnetisation measurements, on a single crystal (Nakamura et al., Journal of the Physical Society of Japan, 2016).", "The measured Curie temperature is 100 K, by resistivity, heat capacity and magnetisation, on a single crystal (Nakamura et al., Journal of the Physical Society of Japan, 2016).", "A real order can be non-collinear, or repeat over a longer distance than any of the few arrangements that are calculated.", "A measured moment includes the orbital part, which a calculation without spin–orbit coupling leaves out.", "Measured: net moment 2.33 μB/atom (by magnetisation measurements, on a single crystal).", "Measured: volume 19.25 Å³/atom (diffraction).", "Measured: volume 18.59 Å³/atom (diffraction)."], "structure": {"origin_choice": 2, "cell": {"a": 7.744}, "sites": [["Eu", "8a", 0.125, 0.125, 0.125], ["Pt", "16d", 0.5, 0.5, 0.5]], "relaxed_in": "r²SCAN", "before_relaxation": {"source": "a measured one from the Crystallography Open Database", "space_group": "Fd-3m", "origin_choice": 2, "cell": {"a": 7.731}, "sites": [["Eu", "8a", 0.125, 0.125, 0.125], ["Pt", "16d", 0.5, 0.5, 0.5]]}}, "notes_on_the_results": {"notes": ["Learned potentials relaxed some other structures of this formula and put them higher, and DFT didn't calculate them. The nearest is in space group P6_3/mmc, and is estimated to lie about 65 meV per atom higher.", "The relaxed crystal is itself among the listed phases, one from the Materials Project, and the Materials Project or the COD lists a sample in its space group.", "Spin–orbit coupling's change in the states at the Fermi level is so large that it may come from a sharp peak in the density of states, and is then unreliable."]}, "run_times": {"relaxation_and_ground_state": ["The learned potential PET-OMat, first guess at the structure, which DFT may not use (6 atoms): 8 s on 4 vCPUs (Intel Xeon).", "Our DFT code, r²SCAN single point, 6 runs (6 atoms, spin-polarised): from 7 s (5×5×5 k-mesh) to 11 s (9×9×9 k-mesh) on 4 vCPUs (AMD EPYC), summing to 50 s.", "Our DFT code, r²SCAN single point, 5 runs (spin-polarised): from 10 s (12 atoms, 256 k-points, light settings) to 26 s (24 atoms, 108 k-points, light settings) on 16 vCPUs (AMD EPYC), summing to 79 s.", "Our DFT code, r²SCAN relaxation (6 atoms, 7×7×7 k-mesh, spin-polarised, 4 steps): 11 s on 4 vCPUs (AMD EPYC).", "Our DFT code, r²SCAN relaxation (12 atoms, 500 k-points, spin-polarised, 4 steps): 27 s on 16 vCPUs (AMD EPYC).", "Our DFT code, r²SCAN single point with band energies (6 atoms, 9×9×9 k-mesh, bands at 72 k-points, spin-polarised): 24 s on 4 vCPUs (AMD EPYC).", "Our DFT code, r²SCAN single point with density of states (6 atoms, 6×6×6 k-mesh, 12×12×12 k-mesh for the density of states, spin-polarised): 13 s on 4 vCPUs (AMD EPYC).", "Our DFT code, r²SCAN+SOC single point with density of states (6 atoms, 6×6×6 k-mesh, 12×12×12 k-mesh for the density of states): 73 s on 16 vCPUs (AMD EPYC).", "Together these used 55 vCPU-minutes."]}}